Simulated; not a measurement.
{"formula": "ZnMnSnO4", "space_group": "Imma", "property": "band gap", "method": {"name": "HSE06, without phonons or spin–orbit coupling, but for the values that name the coupling", "program": "dft", "known_error": "In our tests on eight chalcogenides of divalent manganese, HSE06 missed the measured gap by 0.3 eV on average, and was about 1 eV too narrow in the one oxide."}, "notes": ["Whether the gap is direct is judged in the zone of the magnetic cell, which is twice as large as the crystal's primitive cell and folds its bands.", "HSE06 can hold up moments and open a false gap in a compound that is really a metal, as many with one d electron or a mixed valence are.", "That is with the moments along c, and is only an estimate, since a magnet's band edges may be other states in the two methods.", "The remaining notes are on the crystal's structure and ground state.", "r²SCAN+U can choose the wrong magnetic order, or give one to a crystal that really has none."], "caution": "The crystal's structure or ground state is in some doubt; see the notes after the results.", "structure": {"cell": {"a": 6.055, "b": 6.308, "c": 8.841}, "sites": [["Zn", "4e", 0, 0.25, 0.6431], ["Mn", "4c", 0.25, 0.25, 0.25], ["Sn", "4a", 0, 0, 0], ["O", "8h", 0, 0.0086, 0.2305], ["O", "8i", 0.2322, 0.25, 0.9992]], "relaxed_in": "r²SCAN+U (U = 1.7 eV on Mn)", "starting_structure": "a calculated one from the Alexandria database"}, "values": {"band_gap_eV": 1.11, "gap_type": "direct", "least_direct_gap_eV": 1.11, "band_gap_with_spin_orbit_eV": 1.11, "sizes_of_the_largest_moments_within_atomic_spheres_μB": {"Mn": 4.22}}, "ground_state": {"method": "r²SCAN+U", "program": "dft", "energy_above_hull_meV_per_atom": 26, "band_gap_eV": 0.17, "band_gap_with_spin_orbit_eV": 0.17, "magnetic_order": "antiferromagnetic"}, "notes_on_the_results": {"notes": ["Spin–orbit coupling doesn't change the gap in r²SCAN+U on this structure, and so is taken not to change HSE06's.", "The coupling changes the ground state's gap by at most a third, and on average narrows its direct gaps by under a third of the least one, so the bands are taken not to be inverted by it.", "The remaining notes are on the crystal's structure and ground state.", "The crystal lies 26 meV per atom above another structure of this formula, one from OQMD in space group P4_122."]}, "run_times": {"this_property": ["HSE06 single point with band energies, 2 runs (28 atoms, 24 k-points, spin-polarised): 73 s (bands at 2 k-points) and 91 s (bands at 4 k-points) on 16 vCPUs (AMD EPYC)."]}}